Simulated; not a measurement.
{"formula": "Cs2NaInF6", "space_group": "Fm-3m", "property": "Seebeck coefficient against doping and temperature", "of": {"carriers": "holes"}, "method": {"name": "Boltzmann equation at a constant relaxation time, on r²SCAN's bands with spin–orbit coupling", "program": "The DFT code and BoltzTraP2 26.3.1", "known_error": "In our only tests with gaps over 1 eV in r²SCAN, on three oxides and TiCoSb, whose gaps reach 2.2 eV, it fell short of all 14 measured coefficients, typically by a third."}, "notes": ["BoltzTraP2 interpolated the bands from 33 k-points that symmetry leaves distinct, and misses further points near the edges by about 3 meV.", "Each mass is that of one parabolic band with as many holes and the same conductivity or Seebeck coefficient.", "While one sign of carrier conducts, the coefficient depends on how the relaxation time changes with energy, and not on its length. The second set of values has scattering in proportion to the density of states, which in doped crystals missed measurements by more, nearly always falling short, and sometimes had the wrong sign.", "Doping only moves the Fermi level in the static crystal's bands, which is crude at 10²¹ per cm³. Phonon drag and polarons are left out, and whether the crystal can be so doped or so heated isn't calculated.", "The remaining notes are on the crystal's structure and ground state.", "The gap of a halide in r²SCAN is typically 25 to 35% too narrow, by our tests."], "caution": "Some of these results are doubtful; see the notes after them.", "structure": {"cell": {"a": 8.885}, "sites": [["Cs", "8c", 0.25, 0.25, 0.25], ["Na", "4a", 0, 0, 0], ["In", "4b", 0.5, 0.5, 0.5], ["F", "24e", 0.2644, 0, 0]], "relaxed_in": "r²SCAN", "starting_structure": "a measured one from the Crystallography Open Database"}, "values": {"net_doping_per_cm3": [1e+18, 1e+19, 1e+20, 1e+21], "seebeck_coefficient_microvolt_per_K": {"300 K": [832, 634, 435, 238], "600 K": [920, 721, 523, 327], "900 K": [967, 769, 570, 373]}, "seebeck_coefficient_with_scattering_by_density_of_states_microvolt_per_K": {"300 K": [807, 609, 410, 213], "600 K": [890, 692, 494, 297], "900 K": [946, 749, 551, 354]}, "conductivity_over_relaxation_time_1e18_per_ohm_m_s": {"300 K": [0.0026, 0.026, 0.26, 2.5], "600 K": [0.0017, 0.017, 0.17, 1.6], "900 K": [0.0014, 0.014, 0.14, 1.4]}, "fermi_level_below_the_valence_band_top_eV": {"300 K": [-0.2, -0.15, -0.09, -0.02], "600 K": [-0.46, -0.34, -0.22, -0.1], "900 K": [-0.73, -0.55, -0.37, -0.19]}, "conductivity_mass_in_electron_masses": {"300 K": [11, 11, 11, 11], "600 K": [17, 17, 17, 17], "900 K": [20, 20, 21, 21]}, "seebeck_mass_in_electron_masses": {"300 K": [14, 14, 14, 13], "600 K": [14, 14, 14, 14], "900 K": [13, 13, 13, 13]}, "highest_power_factor_over_relaxation_time_1e10_W_per_m_K2_s": {"300 K": 14, "600 K": 18, "900 K": 19}, "doping_at_that_power_factor_per_cm3": {"300 K": 1e+21, "600 K": 1e+21, "900 K": 1e+21}, "seebeck_coefficient_at_that_power_factor_microvolt_per_K": {"300 K": 238, "600 K": 327, "900 K": 373}, "gap_of_these_bands_eV": 6.48}, "ground_state": {"method": "r²SCAN", "program": "dft", "energy_above_hull_meV_per_atom": 0, "magnetic_order": "none"}, "notes_on_the_results": {"notes": ["The holes are so heavy that they may hop rather than move in bands, which the calculation assumes.", "The bands have a gap of 6.48 eV, against a gap of 6.51 eV without spin–orbit coupling.", "Within 0.3 eV of their top, the valence bands have maxima at L (4 valleys), at Γ (one valley, 0.04 eV lower), at Γ (one valley, shared by 2 bands, 0.06 eV lower), at L (4 valleys, 0.07 eV lower) and further off at other points. Valleys with a barrier of under 15 meV between them count as one.", "The highest power factor is sought among the dopings of 10¹⁷ to 10²¹ per cm³ that give the coefficient the carriers' own sign, and leave the Fermi level within 0.5 eV of the gap. At 300, 600 and 900 K it is still rising at one of those limits."]}, "run_times": {"this_property": ["r²SCAN+SOC single point with band energies, 2 runs (10 atoms, 4×4×4 k-mesh): 7 s (bands at 16 k-points) and 9 s (bands at 42 k-points) on 16 vCPUs (AMD EPYC).", "r²SCAN+SOC single point with band energies (10 atoms, 4×4×4 k-mesh, bands at 7 k-points): 12 s on 4 vCPUs (AMD EPYC).", "BoltzTraP2, band interpolation and Boltzmann transport (10 atoms, 15 bands, 33 irreducible k-points): 8 s on 4 vCPUs (Intel Xeon).", "BoltzTraP2, band interpolation and search for valleys (10 atoms, 15 bands, 33 irreducible k-points): 3 s on 4 vCPUs (Intel Xeon).", "Together these used 5.8 vCPU-minutes."]}}